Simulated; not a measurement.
{"material": "amorphous Sb₂₇P₇Te₆₆", "family": "selector and phase-change alloys", "design": {"base": "Te", "second": "P", "second_percent": 7, "third": "Sb", "third_percent": 27, "fourth": null, "fourth_percent": 0}, "nominal_atomic_percent": {"P": 7.0, "Sb": 27.0, "Te": 66.0}, "method": "One cell of this glass, which learned potentials quenched from the melt and DFT then relaxed. One cell's values scatter about the glass's. The melts were cooled under a load, which was chosen to bring six trial glasses near their measured densities. So fast a quench leaves more disorder than a real glass has, and the composition may really crystallise or unmix. VASP then calculated the cells in r²SCAN+rVV10 at one k-point, without spin. A cell counts as relaxed if no force is over 0.15 eV/Å. A learned potential proposes how the ions follow a strain or a field, and directions in which it slides are pinned. That can leave one cell's modulus a fifth too high. The moduli are Voigt's averages, an upper bound. Neighbours are counted within 0.4 Å of the sum of their covalent radii but not across four-membered rings, and their means are over the atoms. The mean bond length averages each kind of bond's median. The formation energy is from the elements' crystals and molecules, whose runs had their own cutoff and k-meshes, with no correction. The electrons' responses are plain r²SCAN's. The spectrum is of independent electrons on a finer mesh, with the empty bands raised by HSE06's shift. Tauc's line is fitted where α is 100,000 to 400,000 per cm. The index is at 1550 nm, from that spectrum alone. The index leaves out the defects' absorption, below the Tauc gap or under 0.25 eV in r²SCAN. A nearly gapless cell's index can be a fifth from the others'.", "check_against_measurements": {"summary": "Against measurements on chalcogenide films and glasses, this method's mean error, and its root-mean-square error in a change, were: density 3% low and 4% (32 cases, and 1 with no value); Young's modulus 14% low and 20% (32 cases); index 7% high and 11% (18 cases); dielectric constant κ 4% high and 24% (8 cases, and 2 with no value); Tauc gap 22% low and 29% (27 cases). Over amorphous materials of all sorts, they were 1% high and 2% for 50 bond lengths, and 1% high and 13% for 53 coordination numbers. Between like materials the Tauc gap did no better than predicting no change. There were too few cases to judge dielectric constant κ. No formation energy or thermal conductivity was compared.", "properties": {"density": {"bar": "met", "least_change_taken_as_resolved": "10%"}, "Young's modulus": {"bar": "missed, with an error in a change of 20%, against a bar of 13% and 44% for predicting no change", "least_change_taken_as_resolved": "22%"}, "refractive index": {"bar": "missed, with an error in a change of 11%, against a bar of 3.5% and 22% for predicting no change", "least_change_taken_as_resolved": "13%"}, "mean bond length": {"bar": "missed, with an error in a change of 2.7% among films, against a bar of 2% and 22% for predicting no change", "least_change_taken_as_resolved": "4%"}, "mean coordination number": {"bar": "missed, with an error in a change of 13% (15% among films), against a bar of 10% and 69% for predicting no change", "least_change_taken_as_resolved": "17%"}}, "failed": {"Tauc gap, between like materials": "an error in a change of 29%, against a bar of 9% and 24% for predicting no change"}}, "atoms_in_the_cell": {"P": 7, "Sb": 27, "Te": 66}, "density_g_per_cm3": 5.64, "youngs_modulus_gpa": 22.354, "mean_coordination": 2.52, "mean_bond_length_angstrom": 2.83, "formation_energy_ev_per_atom": 0.048, "refractive_index": 4.814, "tauc_gap_ev": 0.747, "bulk_modulus_gpa": 16.032, "shear_modulus_gpa": 8.817, "hse06_gap_between_levels_at_gamma_ev": 0.97, "failures": ["It gave no response to a field. The electrons didn't reach self-consistency."], "structure_from_the_learned_potential": {"cubic_cell_side_angstrom": 14.934, "positions_angstrom": {"P": [[11.059, 10.161, 2.939], [4.611, 9.583, 3.805], [12.215, 10.289, 4.861], [2.032, 8.269, 3.309], [2.964, 11.156, 3.935], [3.621, 7.831, 4.783], [14.46, 9.727, 10.424]], "Sb": [[0.02, 4.499, 5.264], [8.726, 10.056, 0.44], [1.549, 9.3, 8.836], [2.601, 4.276, 1.845], [10.784, 10.693, 10.734], [2.436, 8.467, 12.68], [7.007, 12.805, 8.34], [10.453, 14.408, 1.427], [10.075, 3.416, 3.54], [1.849, 13.161, 10.242], [2.236, 1.134, 14.106], [11.38, 1.767, 12.048], [13.825, 7.047, 11.008], [4.939, 6.94, 8.249], [11.34, 6.734, 6.124], [11.551, 0.245, 8.016], [5.674, 7.561, 1.085], [5.285, 14.491, 4.032], [13.675, 1.333, 3.115], [0.949, 2.647, 8.898], [1.142, 4.609, 12.75], [4.416, 3.04, 6.472], [5.184, 4.303, 13.248], [8.008, 7.397, 11.724], [7.043, 0.606, 13.604], [1.229, 14.58, 6.058], [7.632, 7.238, 7.236]], "Te": [[4.925, 12.974, 1.685], [8.548, 5.399, 9.239], [7.232, 2.748, 11.783], [3.38, 10.144, 14.887], [11.997, 5.206, 14.449], [10.61, 2.448, 9.439], [12.665, 10.031, 8.709], [10.509, 12.905, 13.819], [7.581, 13.276, 5.1], [8.013, 0.981, 6.07], [1.673, 6.681, 10.112], [3.235, 13.46, 13.19], [7.178, 5.322, 0.201], [12.753, 0.805, 0.479], [0.313, 3.419, 0.262], [6.455, 9.879, 5.478], [14.347, 13.378, 3.929], [14.772, 7.396, 13.716], [12.78, 4.31, 3.147], [2.901, 2.588, 11.599], [2.222, 2.324, 3.966], [9.867, 4.107, 12.906], [10.074, 6.704, 1.097], [9.832, 12.634, 8.22], [8.328, 9.548, 9.833], [12.014, 12.732, 5.412], [0.612, 6.253, 2.945], [0.333, 12.521, 7.818], [11.196, 8.357, 12.363], [6.745, 12.085, 11.122], [2.363, 4.912, 6.985], [14.033, 1.824, 6.87], [12.961, 9.632, 14.214], [0.866, 10.567, 1.0], [12.324, 11.772, 1.477], [5.247, 7.059, 11.113], [1.734, 14.833, 2.049], [10.299, 9.431, 6.233], [4.592, 2.226, 0.339], [6.669, 9.304, 13.605], [4.948, 10.024, 7.854], [7.022, 0.696, 8.703], [0.079, 0.611, 10.933], [1.099, 9.803, 5.088], [3.261, 6.333, 14.514], [5.468, 4.051, 8.914], [12.114, 7.864, 2.686], [3.645, 12.741, 5.768], [7.365, 5.191, 5.245], [9.642, 3.829, 6.328], [3.426, 10.534, 10.514], [5.21, 14.493, 11.421], [7.559, 12.713, 0.718], [11.068, 0.862, 4.23], [3.198, 0.926, 8.059], [11.119, 6.539, 8.983], [9.282, 14.626, 11.965], [0.041, 11.659, 11.926], [8.939, 1.93, 0.697], [7.965, 8.54, 2.671], [14.1, 6.961, 6.668], [12.661, 14.049, 10.347], [0.476, 13.136, 0.062], [4.849, 6.012, 3.51], [13.748, 4.049, 11.16], [7.291, 1.881, 2.953]]}}, "structure_relaxed_by_dft": {"cubic_cell_side_angstrom": 15.2, "positions_angstrom": {"P": [[11.322, 10.378, 2.949], [4.518, 9.611, 3.851], [12.422, 10.498, 4.882], [2.009, 8.369, 2.97], [2.985, 11.304, 3.828], [3.348, 7.893, 4.641], [14.626, 10.056, 10.504]], "Sb": [[0.1, 4.601, 5.164], [9.005, 10.176, 0.771], [1.105, 9.5, 8.615], [2.522, 4.401, 1.828], [10.891, 11.378, 10.972], [2.765, 8.277, 12.695], [7.219, 12.619, 8.625], [10.703, 14.612, 1.546], [10.023, 3.367, 3.837], [1.798, 13.908, 10.113], [2.272, 1.199, 14.398], [11.54, 1.948, 12.411], [13.822, 7.278, 11.192], [5.518, 6.35, 8.918], [11.466, 6.91, 5.674], [12.002, 15.099, 8.74], [5.782, 7.747, 1.281], [5.222, 14.373, 4.176], [13.779, 1.559, 3.103], [1.134, 3.044, 8.757], [1.153, 4.736, 12.945], [4.701, 3.132, 6.594], [5.27, 4.41, 13.685], [8.68, 7.651, 12.227], [7.11, 0.577, 14.08], [1.031, 15.1, 6.026], [8.055, 7.287, 7.833]], "Te": [[5.097, 12.709, 1.888], [9.452, 5.708, 9.713], [7.36, 2.76, 12.269], [3.59, 10.346, 14.513], [12.162, 5.615, 14.452], [10.651, 2.173, 9.726], [12.784, 10.691, 8.988], [10.618, 13.129, 14.232], [7.603, 13.354, 5.213], [8.027, 0.706, 6.292], [1.081, 6.855, 9.75], [3.248, 13.821, 13.348], [7.202, 5.398, 0.417], [12.856, 0.911, 0.463], [0.278, 3.496, 0.131], [6.196, 9.85, 5.696], [14.49, 13.793, 3.974], [0.088, 7.726, 13.694], [12.975, 4.427, 3.369], [2.796, 2.622, 11.767], [2.105, 2.552, 3.938], [9.876, 4.169, 13.291], [10.305, 6.874, 1.026], [10.057, 12.908, 8.286], [8.617, 9.746, 10.243], [12.192, 12.941, 5.421], [0.49, 6.4, 2.761], [0.002, 13.279, 7.96], [11.413, 9.249, 12.894], [6.811, 12.176, 11.414], [2.658, 5.044, 7.168], [14.346, 2.127, 6.867], [13.572, 10.071, 14.558], [1.287, 10.817, 0.736], [12.763, 11.902, 1.538], [5.898, 6.986, 11.643], [1.618, 15.081, 1.919], [10.524, 9.56, 6.219], [4.647, 2.274, 0.427], [7.084, 9.388, 14.04], [4.6, 9.26, 7.935], [6.651, 0.177, 8.746], [0.176, 0.851, 11.197], [0.855, 10.046, 4.497], [3.322, 6.497, 14.869], [6.083, 3.544, 9.033], [12.271, 8.055, 2.647], [3.401, 12.771, 5.816], [7.507, 5.399, 5.692], [9.569, 3.758, 6.59], [3.21, 10.774, 10.018], [5.427, 14.686, 11.775], [7.701, 12.837, 0.882], [11.304, 0.939, 4.419], [3.153, 1.128, 8.109], [12.038, 6.287, 8.466], [9.458, 14.989, 12.508], [0.69, 11.844, 11.798], [9.101, 1.82, 0.92], [7.994, 8.71, 2.967], [14.167, 7.254, 6.355], [12.979, 14.311, 11.263], [0.477, 13.384, 15.183], [4.787, 6.113, 3.584], [13.904, 4.332, 11.506], [7.505, 1.857, 3.219]]}}, "run_times": ["melt and quench on a learned NEP in LAMMPS, and an anneal on PET-MAD-S 1.6, 6 runs (100 atoms): 1,023 to 1,690 s each on 4 vCPUs (AMD EPYC).", "r²SCAN+rVV10 relaxation in VASP, 6 runs (100 atoms): 760 to 2,750 s each on 16 vCPUs (AMD EPYC, Intel Xeon).", "r²SCAN response to a field in VASP, with no result, 2 runs: 111 to 16,643 s each on 16 vCPUs (AMD EPYC).", "r²SCAN+rVV10 elastic constants in VASP, 6 runs (100 atoms): 878 to 1,295 s each on 16 vCPUs (AMD EPYC, Intel Xeon).", "HSE06 levels in VASP, 4 runs (100 atoms): 221 to 290 s each on 16 vCPUs (AMD EPYC).", "r²SCAN optical spectrum in VASP, 4 runs (100 atoms): 658 to 784 s each on 16 vCPUs (AMD EPYC, Intel Xeon).", "r²SCAN response to a field in VASP, 2 runs (100 atoms): 2,379 to 8,202 s each on 16 vCPUs (AMD EPYC, Intel Xeon).", "r²SCAN+rVV10 force constants in VASP, 2 runs (100 atoms): 612 to 709 s each on 16 vCPUs (Intel Xeon)."]}